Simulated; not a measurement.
{"formula": "YCo", "space_group": "Cmcm", "property": "altermagnetism and spin splitting", "method": {"name": "r²SCAN", "program": "dft", "known_error": "Its classing of a given order agreed with a second analysis for all 137 antiferromagnets in our tests, so it is as sure as the calculated order and structure."}, "notes": ["The remaining notes are on the crystal's structure and ground state.", "A real form can lie above another if it is made at high pressure or temperature. DFT can also misrank two forms, as r²SCAN puts rutile above anatase, and hcp Co above bcc.", "r²SCAN puts the magnetic metals Cr, Fe and Co too low in energy beside many of their compounds, so one that has been made can seem unstable, most of all where that element is among its competing phases.", "r²SCAN can give a metal moments that are too large, or that the real one lacks, and can choose the wrong order."], "caution": "The crystal's structure or ground state is in some doubt; see the notes after the results.", "values": {"is_altermagnet": false, "largest_spin_moment_within_a_sphere_μB": 1.48}, "structure": {"cell": {"a": 4.107, "b": 10.456, "c": 3.894}, "sites": [["Y", "4c", 0, 0.1431, 0.25], ["Co", "4c", 0, 0.4469, 0.25]], "relaxed_in": "r²SCAN", "starting_structure": "a calculated one from the Materials Project"}, "ground_state": {"method": "r²SCAN", "program": "dft", "energy_above_hull_meV_per_atom": 17, "magnetic_order": "antiferromagnetic"}, "notes_on_the_results": {"notes": ["In the calculated order, spins are parallel out to 3.89 Å, and opposed in all of the Co–Co pairs at 4.11 Å and in all at 4.68 Å. The real crystal's pattern can be another.", "It isn't an altermagnet, since a translation takes one spin's atoms to the other's, which makes the two spins' bands the same at every k-point. None of the orders that were searched is one.", "The remaining notes are on the crystal's structure and ground state.", "The crystal lies 17 meV per atom above another structure of this formula, one from the Materials Project in space group R-3m.", "In its magnetic order, a distortion strains the crystal by up to 0.6%, which is averaged out in the structure that is given."]}}